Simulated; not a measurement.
{"formula": "NbF5", "space_group": "Pmc2_1", "property": "lattice thermal conductivity", "of": {"temperature_K": 300}, "method": {"name": "the phonons' Boltzmann equation with three-phonon, four-phonon and isotope scattering, and wave-like tunnelling between branches, on forces from r²SCAN+rVV10", "program": "The DFT code, phono3py 4.13 and FourPhonon 1.3, with our own scripts for the force constants", "known_error": "In our tests near 300 K, some in PBEsol, crystals that were too anharmonic for this method or had imaginary modes came out at 0.3 to 4 times the measured value."}, "notes": ["An element's sites are numbered in the order in which the structure lists them.", "Wavevectors q are in the reciprocal axes of the conventional cell.", "The remaining notes are on the crystal's structure and ground state.", "The gap of a halide in r²SCAN+rVV10 is typically 25 to 35% too narrow, by our tests."], "caution": "Some of these results are doubtful; see the notes after them.", "structure": {"cell": {"a": 5.75, "b": 7.323, "c": 9.276}, "sites": [["Nb", "2a", 0, 0.0622, 0], ["Nb", "2b", 0.5, 0.4002, 0.1064], ["F", "2a", 0, 0.0842, 0.6638], ["F", "2a", 0, 0.2871, 0.9076], ["F", "2b", 0.5, 0.3048, 0.9202], ["F", "2b", 0.5, 0.368, 0.3044], ["F", "4c", 0.242, 0.0512, 0.4086], ["F", "4c", 0.2449, 0.2002, 0.1252], ["F", "4c", 0.2646, 0.4322, 0.591]], "relaxed_in": "r²SCAN+rVV10", "starting_structure": "a guess, made by putting other elements into another crystal's structure, and relaxing or resizing it with learned potentials"}, "values": {"conductivity_W_per_m_K": null}, "ground_state": {"method": "r²SCAN+rVV10", "program": "dft", "energy_above_hull_meV_per_atom": 28, "magnetic_order": "none"}, "notes_on_the_results": {"notes": ["The conductivity isn't settled, since at 300 K the calculated widths of its phonons are on average 28.0% of their frequencies, counting none as over 100%, and we trust this perturbation theory only up to 8%. Without four-phonon scattering, whose calculated rates are unsure once they are so high, the mean width would be 11.2%. The fitted force constants give no imaginary phonon.", "Much of the heat would pass by tunnelling between modes, which this method overestimates in a crystal of weakly bound layers, chains or molecules. The solution itself came to 0.66 W/(m K), as a mean over directions. That and the figures below may be far off, and count as no values. In our tests, crystals that were too anharmonic mostly came out at 0.4 to 0.9 times their measured conductivities, but CuI at 4 times. The force constants were fitted to the forces in 70 randomly displaced supercells, with Born charges found by perturbation theory with r²SCAN.", "By direction, the solution came to 0.74 W/(m K) along a, 0.60 along b and 0.65 along c. The lowest isn't settled, since much of it is tunnelling between modes, which this method overestimates across weakly bound layers or chains. The middle principal value, 0.65, may be too high, since 90% of it is tunnelling between modes, which this method overestimates across weakly bound chains or molecules.", "The heat capacity is 2.05 MJ/(m³ K). In displacements as large as classical thermal motion's, the cubic forces are 18% of the harmonic ones. The strongest bonds set that figure, which says little of a loosely held atom. Over all the modes, most of which carry little heat, the phonons' widths are on average 28.0% of their frequencies, and would be 11.2% without four-phonon scattering. Four-phonon collisions make 49% of the scattering of those that carry the heat.", "Half of the heat is carried by phonons below 94 cm⁻¹, and nine tenths below 475, in a spectrum that reaches 765 and whose widest gap runs from 510 to 655. Half is carried by free paths of over 0.28 nm, in modes that hold 6.5% of the heat capacity. Half is carried by phonons that are faster than 1.1 km/s, and half by those that live longer than 0.26 ps. These medians follow whichever modes still carry the heat, so more scattering can raise them.", "By frequency, in steps of 100 cm⁻¹ from zero, the shares of the heat are 50, 23, 9, 1, 8, 0 and 4%, with 4% above 700. By branch, counted from the lowest at each wavevector, the first 6 carry 10, 8, 14, 6, 1 and 1%, and the other 66 together 60%.", "These are the 8 modes with the largest shares of the heat on this mesh of 245 wavevectors, each with its number of equivalent wavevectors, its frequency, speed and lifetime, and their joint share: branch 3 at q = (1/7, 0, 1/5), ×4, 24 cm⁻¹, 2.3 km/s, 1.2 ps, 2.4%; branch 3 at q = (1/7, 1/7, 1/5), ×8, 25 cm⁻¹, 1.9 km/s, 0.80 ps, 1.9%; branch 3 at q = (1/7, 0, 2/5), ×4, 25 cm⁻¹, 2.1 km/s, 1.2 ps, 1.5%; branch 4 at q = (1/7, 1/7, 2/5), ×8, 27 cm⁻¹, 1.7 km/s, 0.81 ps, 1.3%; branch 3 at q = (1/7, 0, 0), ×2, 22 cm⁻¹, 2.3 km/s, 0.85 ps, 1.2%; branch 3 at q = (0, 1/7, 0), ×2, 12 cm⁻¹, 1.8 km/s, 2.0 ps, 1.1%; branch 1 at q = (1/7, 0, 0), ×2, 8 cm⁻¹, 1.4 km/s, 2.2 ps, 1.1%; branch 3 at q = (1/7, 1/7, 0), ×4, 24 cm⁻¹, 2.2 km/s, 0.59 ps, 1.1%. The modes nearest Γ also stand for the longer waves that the mesh misses, so their shares, and those of the lowest frequencies, depend on the mesh. The four-phonon rates are sampled at random, so the lifetime and share of a mode that is scattered mostly that way can be far off.", "It would be 18% higher without four-phonon scattering, the same with one isotope of each element, and the same by relaxation times, which treat every collision as resisting the flow. Tunnelling between modes gives 89% of it, or 0.59 W/(m K), which is left out of the shares of the heat above. In grains of 100 nm, whose walls scatter every phonon, it is 0.66 W/(m K), or 100% as much. That includes 0.59 W/(m K) of tunnelling, which was calculated again with the walls' scattering added to the modes' widths. Of the heat in those grains, tunnelling aside, half is carried below 100 cm⁻¹ and nine tenths below 477, and the lowest three branches carry 31%. Tunnelling isn't calculated again for the mean values without four-phonon scattering and with one isotope of each element, but is held at 0.59 W/(m K).", "By the fitted force constants, the lowest optical mode at Γ is 16 cm⁻¹, moving the atoms mostly along a, with 54% of its kinetic energy on F (17% on F6) and 46% on Nb (23% on Nb2 and 22% on Nb1); and the lowest mode of the waves that double the cell, at q = (0, 1/2, 0), is 5 cm⁻¹, moving the atoms mostly along a, with 53% of its kinetic energy on F (12% on F6) and 47% on Nb (25% on Nb1 and 22% on Nb2). Under 40 cm⁻¹ the fit can be off by tens of cm⁻¹, and can hide a weak instability. A mode can be low because its atoms are heavy, so these shares needn't show which atom is held most loosely.", "At 300 K its phonons are strongly damped. Heat then also shifts their frequencies, which is left out, and can change the value by a third or more.", "In its harmonic spectrum, by frozen waves, a mode at Γ or on the zone's boundary is too soft, beside the calculation's noise, to be sure of its frequency or that it's real.", "The remaining notes are on the crystal's structure and ground state.", "The crystal's relaxation began in space group P2_1 with 24 atoms in the primitive cell, and ended within 0.03 Å of the higher symmetry of space group Pmc2_1.", "The crystal lies 28 meV per atom above another structure of this formula, one from the Materials Project in space group C2/m."]}, "run_times": {"this_property": ["Drawing of randomly displaced supercells: 2 s on 4 vCPUs (AMD EPYC).", "r²SCAN+rVV10 single point, 74 runs: from 5 s (72 atoms, 4 k-points) to 66 s (120 atoms, 4 k-points) on 16 vCPUs, summing to 23 min.", "r²SCAN DFPT permittivity and Born charges with their ground state (24 atoms, 24 k-points, further k-points of its own for the field's response): 28 s on 16 vCPUs (Intel Xeon).", "phono3py and FourPhonon, phonon Boltzmann transport with three-phonon scattering and randomly sampled four-phonon processes, after a fit of force constants to given forces (24 atoms, 245 three-phonon q-points): 7.2 min on 16 vCPUs (AMD EPYC).", "Together these used 8.1 vCPU-hours."]}}